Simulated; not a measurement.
{"formula": "NaSb2F7·H2O", "space_group": "P2_1/c", "property": "band gap", "method": {"name": "HSE06, without phonons or spin–orbit coupling, but for the values that name the coupling", "program": "dft", "known_error": "In our tests on crystals other than halides to which it gave 4 to 6 eV, HSE06 missed 14 measured band gaps by 0.4 eV on average, nearly always too narrow, and 28 edges of absorption by as much, either way."}, "notes": ["The change that spin–orbit coupling makes to the gap is from HSE06 made self-consistent with it."], "structure": {"cell": {"a": 5.338, "b": 9.457, "c": 13.517, "beta": 96.22}, "sites": [["Na", "4e", 0.2383, 0.0615, 0.4249], ["Sb", "4e", 0.2161, 0.6638, 0.5236], ["Sb", "4e", 0.3779, 0.2006, 0.7086], ["O", "4e", 0.0623, 0.5035, 0.2127], ["H", "4e", 0.0388, 0.531, 0.7367], ["H", "4e", 0.1571, 0.5835, 0.2437], ["F", "4e", 0.008, 0.1766, 0.8727], ["F", "4e", 0.0915, 0.6461, 0.9888], ["F", "4e", 0.1061, 0.1035, 0.0615], ["F", "4e", 0.2953, 0.7137, 0.3199], ["F", "4e", 0.425, 0.5445, 0.7289], ["F", "4e", 0.4299, 0.1025, 0.5812], ["F", "4e", 0.4667, 0.7131, 0.1349]], "relaxed_in": "r²SCAN", "starting_structure": "a calculated one from the Materials Project"}, "values": {"band_gap_eV": 5.88, "gap_type": "direct", "valence_top_at": "Γ", "conduction_bottom_at": "Γ", "least_direct_gap_eV": 5.88, "band_gap_with_spin_orbit_eV": 5.85, "least_direct_gap_with_spin_orbit_eV": 5.85}, "ground_state": {"method": "r²SCAN", "program": "dft", "energy_above_hull_meV_per_atom": 0, "band_gap_eV": 5.06, "band_gap_with_spin_orbit_eV": 5.02, "magnetic_order": "none"}, "run_times": {"this_property": ["HSE06 single point with band energies (52 atoms, 8 k-points, bands at 4 k-points): 33 s on 32 vCPUs (AMD EPYC).", "HSE06 single point (52 atoms, 6 k-points): 18 s on 16 vCPUs (AMD EPYC).", "HSE06+SOC single point (52 atoms, 6 k-points): 1.9 min on 32 vCPUs (AMD EPYC).", "Together these used 83 vCPU-minutes."]}}